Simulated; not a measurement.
{"formula": "La6O8Se", "space_group": "R-3", "property": "orbital make-up of the electronic states", "method": {"name": "r²SCAN, with Löwdin's projections of the states", "program": "our DFT code", "known_error": "In our tests on 61 crystals, our DFT code and VASP agreed within 0.05 eV on a centre and 1 point on a share nine times in ten, but another choice of orbitals often changes a share by 10 to 60% of itself, and typically moves a centre by 0.1 eV, or by 0.3 for an early metal's d and 0.7 for a metal's p."}, "notes": ["Our DFT code projects the states on free atoms' orbitals, made orthogonal by Löwdin's method, and our own script averages over energy, so counts and shares are approximate.", "A shell's centre is the mean energy of the middle 80% of its filled states, over all its element's atoms, and its marks are the means around their 10% and 90% points. Its count includes its share of the bonds, so a formally empty shell has one too.", "What a shell has below the lowest energy that is counted, as in the 2s bands of N, O and F, is left out, so its count can be short.", "Energies are from the valence-band top, and states are counted down to −12 eV. A shell may have gaps between its marks, so its centre is a mean and needn't be a level. Weight in a distant band can pull a mark far out, and the centre too.", "The shares of the highest filled and the lowest empty state are means over any states that are degenerate with them. Those within 0.3 eV can differ, since a flatter band nearby can outweigh that state.", "The rest of the states lies in shells that aren't named, such as most elements' outer s, or in no orbital, as between the atoms. Most metals' empty p shells aren't projected on, so their neighbours' counts and shares take in part of that weight.", "The d shell of La is wide enough to take in part of the neighbours' states, so its weight in the filled states can be too high.", "The f shell of La is empty in the free atom, so its count is mixed in from other states, and its weight in the filled states depends much on the projection.", "r²SCAN puts the empty f levels of La too low, so their share of the lowest empty states can be too high.", "These states are calculated without spin–orbit coupling, which would split Se 4p.", "The remaining notes are on the crystal's structure and ground state.", "The gap in r²SCAN is typically 20 to 30% too narrow, by our tests."], "values": {"filled_shells": {"La 5d": {"electrons_per_atom": 1.2, "centre_eV": -2.02, "lower_mark_eV": -2.8, "upper_mark_eV": -0.8}, "La 4f": {"electrons_per_atom": 0.2, "centre_eV": -1.18, "lower_mark_eV": -2.3, "upper_mark_eV": -0.2}, "O 2p": {"electrons_per_atom": 4.8, "centre_eV": -1.55, "lower_mark_eV": -2.6, "upper_mark_eV": -0.5}, "Se 4p": {"electrons_per_atom": 4.5, "centre_eV": -0.75, "lower_mark_eV": -2.5, "upper_mark_eV": -0.1}}, "shares_within_0.3_eV_of_the_valence_band_top_percent": {"Se 4p": 44, "O 2p": 42, "La 5d": 5, "La 4f": 5, "the rest": 4}, "shares_within_0.3_eV_of_the_conduction_band_bottom_percent": {"La 5d": 62, "La 4f": 22, "O 2p": 9, "the rest": 6}, "shares_of_the_highest_filled_state_percent": {"Se 4p": 47, "O 2p": 39, "La 4f": 5, "La 5d": 4, "the rest": 4}, "shares_of_the_lowest_empty_state_percent": {"La 5d": 73, "La 4f": 14, "O 2p": 6, "the rest": 8}}, "structure": {"cell": {"a": 6.942, "c": 19.71}, "sites": [["La", "18f", 0.0095, 0.3195, 0.2445], ["O", "6c", 0, 0, 0.3167], ["O", "18f", 0.0057, 0.3471, 0.7885], ["Se", "3a", 0, 0, 0]], "relaxed_in": "r²SCAN", "starting_structure": "a calculated one from the Alexandria database"}, "ground_state": {"method": "r²SCAN", "program": "our DFT code", "energy_above_hull_meV_per_atom": 78, "magnetic_order": "none"}, "run_times": {"this_property": ["Our DFT code, r²SCAN single point with density of states (15 atoms, 5×5×5 k-mesh, 10×10×10 k-mesh for the density of states): 28 s on 16 vCPUs (AMD EPYC)."]}}